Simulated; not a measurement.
{"formula": "C18H32CuN2O16", "space_group": "P-1", "property": "electric field gradients and quadrupole couplings", "method": {"name": "r²SCAN+rVV10", "program": "dft", "known_error": "In our tests on 74 crystals, none a known magnet or with a U, 83 quadrupole couplings lay typically 10% from the measured ones, but small ones can be far off, and in four salts with nearly degenerate d orbitals Fe's Mössbauer splittings were mostly 1.6 to 3 times too large."}, "notes": ["The gradients are for atoms at rest. Vzz is the tensor's principal value of largest size. A coupling is the size of eQVzz/h, for the isotope's tabulated quadrupole moment Q (Stone, IAEA, INDC(NDS)-0833, 2021). A site's number counts its element's sites in the structure's order.", "The gradients are those of the magnetic state, whose order, uneven filling of the orbitals or slight distortion can give a site a gradient or an asymmetry that the structure's symmetry forbids. Where it makes a site's atoms differ, the largest is given. An NQR line leaves out the hyperfine field of that order, which would split it.", "Our tests had no ²H, and no ¹⁴N in a molecule. Where water or a CH₃, NH₃ or NH₄ group turns, a measured coupling is an average, and can be far smaller.", "The remaining notes are on the crystal's structure and ground state.", "r²SCAN binds monovalent Cu in oxides too weakly against divalent Cu and the metal, by about 0.1 eV for each Cu atom in our test against measurement. So it makes Cu₂O unstable against CuO and Cu, though the real one is stable.", "Without a U, the gap in r²SCAN+rVV10 of a compound with moments on an open d shell can be several times too narrow.", "r²SCAN+rVV10 can choose the wrong magnetic order, or give one to a crystal that really has none."], "caution": "Some of these results are doubtful; see the notes after them.", "values": {"sites": {"N": {"Vzz_1e21_V_per_m2": 2.7, "asymmetry": 0.37, "isotope": "14N", "quadrupole_coupling_size_MHz": 1.33, "highest_NQR_line_MHz": 1.12}, "H1": {"Vzz_1e21_V_per_m2": 3.12, "asymmetry": 0.11, "isotope": "2H", "quadrupole_coupling_size_MHz": 0.215, "highest_NQR_line_MHz": 0.168}, "H2": {"Vzz_1e21_V_per_m2": 2.78, "asymmetry": 0.03, "isotope": "2H", "quadrupole_coupling_size_MHz": 0.192, "highest_NQR_line_MHz": 0.146}, "H3": {"Vzz_1e21_V_per_m2": 3.18, "asymmetry": 0.11, "isotope": "2H", "quadrupole_coupling_size_MHz": 0.22, "highest_NQR_line_MHz": 0.171}, "H4": {"Vzz_1e21_V_per_m2": 3.85, "asymmetry": 0.12, "isotope": "2H", "quadrupole_coupling_size_MHz": 0.266, "highest_NQR_line_MHz": 0.207}, "H5": {"Vzz_1e21_V_per_m2": 2.76, "asymmetry": 0.05, "isotope": "2H", "quadrupole_coupling_size_MHz": 0.191, "highest_NQR_line_MHz": 0.145}, "H6": {"Vzz_1e21_V_per_m2": 2.73, "asymmetry": 0.02, "isotope": "2H", "quadrupole_coupling_size_MHz": 0.188, "highest_NQR_line_MHz": 0.142}, "H7": {"Vzz_1e21_V_per_m2": 2.77, "asymmetry": 0.05, "isotope": "2H", "quadrupole_coupling_size_MHz": 0.191, "highest_NQR_line_MHz": 0.146}, "H8": {"Vzz_1e21_V_per_m2": 1.79, "asymmetry": 0.27, "isotope": "2H", "quadrupole_coupling_size_MHz": 0.124, "highest_NQR_line_MHz": 0.101}, "H9": {"Vzz_1e21_V_per_m2": 3.21, "asymmetry": 0.13, "isotope": "2H", "quadrupole_coupling_size_MHz": 0.222, "highest_NQR_line_MHz": 0.174}, "H10": {"Vzz_1e21_V_per_m2": 2.84, "asymmetry": 0.05, "isotope": "2H", "quadrupole_coupling_size_MHz": 0.196, "highest_NQR_line_MHz": 0.15}, "H11": {"Vzz_1e21_V_per_m2": 3.02, "asymmetry": 0.11, "isotope": "2H", "quadrupole_coupling_size_MHz": 0.208, "highest_NQR_line_MHz": 0.162}, "H12": {"Vzz_1e21_V_per_m2": 2.78, "asymmetry": 0.07, "isotope": "2H", "quadrupole_coupling_size_MHz": 0.192, "highest_NQR_line_MHz": 0.147}, "H13": {"Vzz_1e21_V_per_m2": 3.59, "asymmetry": 0.14, "isotope": "2H", "quadrupole_coupling_size_MHz": 0.248, "highest_NQR_line_MHz": 0.195}, "H14": {"Vzz_1e21_V_per_m2": 2.69, "asymmetry": 0.12, "isotope": "2H", "quadrupole_coupling_size_MHz": 0.186, "highest_NQR_line_MHz": 0.145}, "H15": {"Vzz_1e21_V_per_m2": 2.96, "asymmetry": 0.14, "isotope": "2H", "quadrupole_coupling_size_MHz": 0.204, "highest_NQR_line_MHz": 0.16}, "H16": {"Vzz_1e21_V_per_m2": 2.8, "asymmetry": 0.04, "isotope": "2H", "quadrupole_coupling_size_MHz": 0.193, "highest_NQR_line_MHz": 0.147}, "Cu": {"Vzz_1e21_V_per_m2": -17.3, "asymmetry": 0.06, "Vzz_axis": "at 84° to its shortest bond (to O)", "isotope": "63Cu", "quadrupole_coupling_size_MHz": 92.1, "highest_NQR_line_MHz": 46.1}, "C1": {"Vzz_1e21_V_per_m2": 3.38, "asymmetry": 0.24}, "C2": {"Vzz_1e21_V_per_m2": 1.56, "asymmetry": 0.33}, "C3": {"Vzz_1e21_V_per_m2": 2.01, "asymmetry": 0.36}, "C4": {"Vzz_1e21_V_per_m2": 3.64, "asymmetry": 0.97}, "C5": {"Vzz_1e21_V_per_m2": 4.71, "asymmetry": 0.11}, "C6": {"Vzz_1e21_V_per_m2": 2.18, "asymmetry": 0.25}, "C7": {"Vzz_1e21_V_per_m2": 3.53, "asymmetry": 0.99}, "C8": {"Vzz_1e21_V_per_m2": 1.58, "asymmetry": 0.3}, "C9": {"Vzz_1e21_V_per_m2": 3.47, "asymmetry": 0.15}, "O1": {"Vzz_1e21_V_per_m2": -11.3, "asymmetry": 0.89, "isotope": "17O", "quadrupole_coupling_size_MHz": 6.99, "highest_NQR_line_MHz": 1.88}, "O2": {"Vzz_1e21_V_per_m2": -11.8, "asymmetry": 0.84, "isotope": "17O", "quadrupole_coupling_size_MHz": 7.29, "highest_NQR_line_MHz": 1.98}, "O3": {"Vzz_1e21_V_per_m2": -12.5, "asymmetry": 0.6, "isotope": "17O", "quadrupole_coupling_size_MHz": 7.76, "highest_NQR_line_MHz": 2.19}, "O4": {"Vzz_1e21_V_per_m2": -14.0, "asymmetry": 0.81, "isotope": "17O", "quadrupole_coupling_size_MHz": 8.69, "highest_NQR_line_MHz": 2.37}, "O5": {"Vzz_1e21_V_per_m2": -11.8, "asymmetry": 0.69, "isotope": "17O", "quadrupole_coupling_size_MHz": 7.32, "highest_NQR_line_MHz": 2.04}, "O6": {"Vzz_1e21_V_per_m2": -12.6, "asymmetry": 0.43, "isotope": "17O", "quadrupole_coupling_size_MHz": 7.8, "highest_NQR_line_MHz": 2.26}, "O7": {"Vzz_1e21_V_per_m2": -10.8, "asymmetry": 0.87, "isotope": "17O", "quadrupole_coupling_size_MHz": 6.69, "highest_NQR_line_MHz": 1.81}, "O8": {"Vzz_1e21_V_per_m2": -13.6, "asymmetry": 0.58, "isotope": "17O", "quadrupole_coupling_size_MHz": 8.41, "highest_NQR_line_MHz": 2.38}}}, "structure": {"cell": {"a": 6.489, "b": 9.081, "c": 10.789, "alpha": 111.63, "beta": 98.95, "gamma": 94.76}, "sites": [["N", "2i", 0.2695, 0.3221, 0.613], ["H", "2i", 0.0121, 0.2407, 0.881], ["H", "2i", 0.0255, 0.0253, 0.3724], ["H", "2i", 0.1494, 0.2873, 0.0266], ["H", "2i", 0.1888, 0.5962, 0.2052], ["H", "2i", 0.2359, 0.6107, 0.8824], ["H", "2i", 0.2328, 0.596, 0.4236], ["H", "2i", 0.2475, 0.0257, 0.4926], ["H", "2i", 0.2976, 0.2467, 0.667], ["H", "2i", 0.3274, 0.8849, 0.9466], ["H", "2i", 0.2757, 0.0314, 0.3332], ["H", "2i", 0.3155, 0.1714, 0.8318], ["H", "2i", 0.3224, 0.4258, 0.8651], ["H", "2i", 0.3269, 0.7504, 0.2122], ["H", "2i", 0.3715, 0.0329, 0.7065], ["H", "2i", 0.38, 0.0135, 0.0988], ["H", "2i", 0.5034, 0.5959, 0.8844], ["Cu", "1a", 0, 0, 0], ["C", "2i", 0.1368, 0.2894, 0.2514], ["C", "2i", 0.192, 0.0732, 0.4165], ["C", "2i", 0.1991, 0.3513, 0.404], ["C", "2i", 0.2188, 0.251, 0.4758], ["C", "2i", 0.242, 0.5159, 0.4774], ["C", "2i", 0.2963, 0.584, 0.6186], ["C", "2i", 0.3046, 0.4816, 0.6885], ["C", "2i", 0.3445, 0.5299, 0.8388], ["C", "2i", 0.3536, 0.7639, 0.6871], ["O", "2i", 0.0588, 0.1426, 0.1923], ["O", "2i", 0.135, 0.2143, 0.9308], ["O", "2i", 0.1631, 0.3864, 0.1955], ["O", "2i", 0.1853, 0.7062, 0.2137], ["O", "2i", 0.2709, 0.9266, 0.0305], ["O", "2i", 0.3155, 0.8415, 0.6139], ["O", "2i", 0.3954, 0.1516, 0.7577], ["O", "2i", 0.444, 0.8216, 0.8113]], "relaxed_in": "r²SCAN+rVV10", "starting_structure": "a measured one from the Crystallography Open Database"}, "ground_state": {"method": "r²SCAN+rVV10", "program": "dft", "energy_above_hull_meV_per_atom": 119, "magnetic_order": "ferromagnetic", "kind_of_order_is_decided_in_this_method": false}, "notes_on_the_results": {"notes": ["By Löwdin's projections, Cu's d orbitals hold 9.25 electrons, and dxy + dx²−y² − (dxz + dyz)/2 − dz² is −0.67, with z along the axis of Vzz. These counts move charge from anions to cations, so they compare only between sites with like neighbours, and to about 0.03 electron. A positive imbalance makes Vzz more positive, but uneven p orbitals, which aren't counted, often outweigh it.", "Where the asymmetry is near 1, Vzz's sign and axis say little.", "The remaining notes are on the crystal's structure and ground state.", "Its volume ends 7% smaller than in the measured structure from which it began. The calculation leaves out thermal and zero-point expansion.", "The magnetic order is undecided, since the lowest states are too close to rank with confidence."]}, "run_times": {"this_property": ["r²SCAN+rVV10 single point with electric field gradients (69 atoms, 96 k-points, spin-polarised): 1.9 min on 16 vCPUs (AMD EPYC).", "r²SCAN+rVV10 single point (69 atoms, 96 k-points, spin-polarised): 2.1 min on 16 vCPUs (AMD EPYC).", "Together these used 64 vCPU-minutes."]}}